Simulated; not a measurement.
{"property": "hyperfine couplings of a paramagnetic defect, as ESR and ENDOR would see them", "host": "wurtzite GaN", "formula": "GaN", "defect": "an interstitial Au", "symbol": "Au_i", "charge": 0, "spin_S": "1/2", "method": "Every coupling is calculated by DFT, and not measured, in the plane-wave PAW program VASP 6.6.1 (a patched build), with the tensors as in Szász, Hornos, Marsman and Gali (Phys. Rev. B 88, 075202). Each is under its method's name: the screened hybrid HSE06; DD-PBE0, an unscreened hybrid with a share of 1/ε∞ = 0.184 of exact exchange (with ε∞ from r²SCAN in our DFT code); the meta-GGA r²SCAN; or the GGA PBEsol. With less exact exchange a trapped carrier tends to spread further. The cell has 156 sites, on r²SCAN's lattice from our DFT code, with one mean-value k-point, a cutoff of 405 eV and the PAW files Au, Ga_d_GW and N. The starting structure and the spin came from an earlier search over sites, shapes and spins, in r²SCAN and HSE06 in our DFT code. HSE06 relaxed it at that spin, aiming at forces under 0.05 eV/Å. Each method was then made self-consistent at that one structure and spin, from HSE06's orbitals. To show the one k-point's error, which is probably smaller in the hybrids, PBEsol was also run on a 2×2×2 Monkhorst–Pack mesh. The contact term includes VASP's perturbative term for the core's polarisation at Au and N, which VASP finds with a GGA's potential in every method. It leaves out the frozen core's polarisation at Ga. No quadrupole coupling is given for Au, as the field gradient there depends too much on the PAW file or on spin–orbit coupling. The calculation is scalar-relativistic, with no spin–orbit coupling, and so has no g shift and no orbital term. It has no vibrations either. Nuclear spins, moments and abundances are from EasySpin's table, after Stone (IAEA INDC(NDS)-0658 and 0650).", "lab_check": "For transition-metal guests' own nuclei, the method missed its check against 28 measured couplings: HSE06's median error in a coupling's size was 39%, with 8 within 30%. DD-PBE0's was 39%, r²SCAN's 51% and PBEsol's 48%. Even the 16 d³ and d⁵ ions of V to Fe, which have little orbital moment, were all too small in size in HSE06, by 30 to 57%. The 5 d⁷ and d⁸ ions of Co, Ni and Cu, whose orbital term is left out, were all too large, by 15 to 216%. For nuclei other than transition-metal guests' own, the method passed its check against 73 measured couplings of 45 centres: HSE06's median error in a coupling's size was 7%, with 65 within 30%. DD-PBE0's was 7%, r²SCAN's 10% and PBEsol's 19%. HSE06's median error in 16 measured quadrupole couplings' sizes was 8%, and 58 of 71 centres had the point group of their source's model. Signs weren't checked, and many of the measured values were read from abstracts or from others' tables. Another 8 measured centres have no finished calculation.", "known_error": "In tests in HSE06 on a few centres, the largest coupling of the atom with the most spin changed by up to 7% in a cell twice as large (5 centres, in SiC, AlN, Si₃N₄ and HfO₂), by up to 3% with a higher cutoff and finer grids (9 centres), and by under 1% when relaxed further (10). In the first two of those tests, weaker couplings changed by up to 11% and 6%. All of those were at the Γ point. For five more centres in smaller cells of InGaZnO₄, In₂O₃ and ZnO, three of them at a mean-value point, the higher cutoff and finer grids changed none by over 4%. In narrower gaps the spin reaches further, and the errors are larger: for Se⁺ in Si, in PBEsol, 512 sites on a mesh changed the nearest Si's coupling by about 20%, and a weaker one by over a factor of two. Each PAW file was tested on a few small radicals or free ions, against all-electron X2C in PySCF in the same functional, with the coupling's operator by our own code. Each isotope below has VASP's error in a for the worst test with s-like spin, and for the worst with pure p or d spin, whose a comes from polarisation alone, where there was such a test. Those errors are percentages of the all-electron HSE06 value, and a positive one lies on the side away from zero. With p or d spin, much of r²SCAN's and PBEsol's difference from HSE06 in a is this error in the core's treatment, so b and the atoms' spins compare the functionals more fairly. The field gradients weren't tested in that way. Quadrupole couplings of B, Zn, Ga, Ge and In may be somewhat off. Searching 47 defects again, with three times the random moves, found a state that was over 0.1 eV lower at 5 of their 154 stable charges (3%), all in oxides.", "definitions": "Couplings are for H = S·A·I, with the state's whole spin S, and include the sign of the isotope's magnetic moment. The isotropic part a is the contact term. The axial part b is half of the dipolar principal value of largest size, so an axial tensor has a + 2b along its axis and a − b across it. At g = 2, 28.0 MHz splits a line by 1 mT. Vzz is the electric field gradient's principal value of largest size, and η is |Vxx − Vyy|/|Vzz|. In the methods other than HSE06, b and Vzz are from the principal values whose axes lie nearest to HSE06's. An atom's spin is the net spin, in electrons, of all the space that is nearer to it than to any other atom, so a vacancy's is shared among its neighbours. The parts by angular momentum are those within its PAW sphere, which misses much of a diffuse orbital and can take in some of a neighbour's. Places are in Å from the defect's middle. They and the axes are in the Cartesian frame of the primitive cell below. A small v is a vacancy.", "structure_in_HSE06": {"in_words": "One Ga lies between the sites, with 2 N at 1.90 to 1.91 Å, 1 Au at 2.29 Å and 3 Ga at 2.50 to 2.72 Å. One Au lies between the sites, with 2 N at 1.99 to 2.04 Å and 5 Ga at 2.29 to 2.69 Å. A 4-fold site of Ga is empty, 1.12 Å from the Ga and 1.27 Å from the Au. Those two atoms are 2.29 Å apart. A host's atom between the sites, with an empty site beside it, has sometimes just swung aside, with its bonds whole.", "atoms_as_element_x_y_z_spin": ["Ga -0.96 -0.04 0.58 0.38", "Au 0.97 0.27 -0.62 0.01", "N -0.09 -0.27 2.25 0.07", "N -1.83 -1.26 -0.61 0.09", "N 2.04 -1.41 -0.76 0.00", "N 0.03 2.07 -0.77 0.12", "Ga -3.39 -0.22 0.01 0.01", "Ga 3.39 -0.25 0.07 0.00", "Ga 1.68 2.68 0.07 0.00", "Ga -1.69 -1.24 2.81 0.00", "Ga 1.68 -1.22 -2.68 0.00", "N -3.21 -0.25 2.01 0.04", "N 3.27 1.65 -0.60 0.00", "Ga 0.00 1.70 -2.68 0.00", "Ga -1.64 2.54 0.06 0.05"]}, "spin_on_all_atoms_by_element": {"HSE06": {"Au": 0.01, "Ga": 0.52, "N": 0.47}, "DD-PBE0": {"Au": 0.01, "Ga": 0.51, "N": 0.48}, "r²SCAN": {"Au": 0.01, "Ga": 0.5, "N": 0.49}, "PBEsol": {"Au": 0.01, "Ga": 0.49, "N": 0.5}, "PBEsol on the mesh": {"Au": 0.01, "Ga": 0.48, "N": 0.5}}, "isotopes": {"⁶⁹Ga": {"I": "3/2", "γ/2π_MHz/T": 10.248, "Q_barn": 0.171, "natural_abundance_percent": 60.108, "tests_on_radicals": {"with s-like spin": {"all_electron_a_in_HSE06_MHz": 1783, "VASP's_error_percent": {"HSE06": -1, "r²SCAN": -3, "PBEsol": 0}}, "with pure p spin": {"all_electron_a_in_HSE06_MHz": -310, "VASP's_error_percent": {"HSE06": 22, "r²SCAN": 31, "PBEsol": 5}}, "VASP's_error_in_b_in_HSE06_percent": -2}}, "¹⁹⁷Au": {"I": "3/2", "γ/2π_MHz/T": 0.741, "Q_barn": 0.547, "natural_abundance_percent": 100.0, "tests_on_radicals": {"with pure d spin": {"all_electron_a_in_HSE06_MHz": -179, "VASP's_error_percent": {"HSE06": -9, "PBEsol": 14}}, "with s-like spin": {"all_electron_a_in_HSE06_MHz": 2786, "VASP's_error_percent": {"HSE06": 5, "r²SCAN": 8, "PBEsol": 12}}, "VASP's_error_in_b_in_HSE06_percent": 25}}, "¹⁴N": {"I": "1", "γ/2π_MHz/T": 3.078, "Q_barn": 0.02044, "natural_abundance_percent": 99.632, "tests_on_radicals": {"with s-like spin": {"all_electron_a_in_HSE06_MHz": 127, "VASP's_error_percent": {"HSE06": 2, "r²SCAN": 13, "PBEsol": 5}}, "with pure p spin": {"all_electron_a_in_HSE06_MHz": 26.2, "VASP's_error_percent": {"HSE06": 6, "r²SCAN": 67, "PBEsol": 22}}, "VASP's_error_in_b_in_HSE06_percent": 3}}}, "about_the_shells": "No symmetry was imposed on the runs. The approximate point group has those of the crystal's operations that keep the nearby atoms within 0.07 Å (0.2 Å in a flexible network, if its bonds match), and the main spins and their couplings within 15%, in HSE06 or on a mesh if one was run. Spins and tensors are averaged over it, since the supercell and its k-point often have less symmetry than the defect. Where they split like nuclei by more than that, the group found is too low. A shell is the nuclei of one element that lie about as far from the defect's middle and whose principal values match within about 5% of the largest, by symmetry or by chance. Its values are their mean, and its place, neighbours and axis are those of one of them. Only the defect's own atoms, those with the most spin and the most strongly coupled are given, and none that lies nearly as close to the defect's image in the next cell. The values are for one frozen structure, whose spin can be gathered on fewer atoms than ESR finds. A real centre that hops or tunnels between like distortions shows their average, and one on another of the host's sites may differ.", "approximate_point_group": "C1", "shells": [{"nucleus": "⁶⁹Ga", "count": 1, "role": "the defect's own and the one with the most spin in HSE06", "place_Å": "-0.96 -0.04 0.58", "neighbours": "2 N at 1.90 to 1.91 Å, 1 Au at 2.29 Å and 3 Ga at 2.50 to 2.72 Å", "spin_on_each_atom": {"HSE06": 0.384, "DD-PBE0": 0.374, "r²SCAN": 0.375, "PBEsol": 0.333, "PBEsol on the mesh": 0.329}, "spin_in_its_sphere_in_HSE06": {"s": 0.149, "p": 0.146, "d": 0.011}, "isotropic_a_MHz": {"HSE06": 2982, "DD-PBE0": 2922, "r²SCAN": 2879, "PBEsol": 2659, "PBEsol on the mesh": 2635}, "axial_b_MHz": {"HSE06": 91.4, "DD-PBE0": 88.8, "r²SCAN": 90.6, "PBEsol": 76.9, "PBEsol on the mesh": 76.0}, "principal_values_in_HSE06_MHz": [3164, 2891, 2889], "axis_of_b_in_HSE06": "-0.49 0.87 -0.01", "quadrupole_coupling_eQVzz/h_MHz": {"HSE06": -41.7, "DD-PBE0": -41.6, "r²SCAN": -39.3, "PBEsol": -41.5, "PBEsol on the mesh": -41.8}, "η_in_HSE06": 0.7}, {"nucleus": "¹⁹⁷Au", "count": 1, "role": "the defect's own", "place_Å": "0.97 0.27 -0.62", "from_the_nearest_atom_with_the_most_spin_Å": 2.29, "neighbours": "2 N at 1.99 to 2.04 Å and 5 Ga at 2.29 to 2.69 Å", "spin_on_each_atom": {"HSE06": 0.011, "DD-PBE0": 0.013, "r²SCAN": 0.011, "PBEsol": 0.015, "PBEsol on the mesh": 0.014}, "spin_in_its_sphere_in_HSE06": {"s": 0.001, "p": -0.002, "d": 0.007}, "isotropic_a_MHz": {"HSE06": 10.7, "DD-PBE0": 12.8, "r²SCAN": 14.5, "PBEsol": 19.0, "PBEsol on the mesh": 16.5}, "core's_part_of_a_in_HSE06_MHz": -1.32, "axial_b_MHz": {"HSE06": 0.8, "DD-PBE0": 0.78, "r²SCAN": 0.7, "PBEsol": 0.7, "PBEsol on the mesh": 0.72}, "principal_values_in_HSE06_MHz": [12.3, 10.2, 9.65], "axis_of_b_in_HSE06": "0.45 0.70 -0.56"}, {"nucleus": "⁶⁹Ga", "count": 1, "place_Å": "1.59 -1.16 2.63", "from_the_nearest_atom_with_the_most_spin_Å": 3.46, "neighbours": "4 N at 1.93 to 1.96 Å", "spin_on_each_atom": {"HSE06": 0.011, "DD-PBE0": 0.011, "r²SCAN": 0.011, "PBEsol": 0.013, "PBEsol on the mesh": 0.013}, "spin_in_its_sphere_in_HSE06": {"s": 0.005, "p": 0.006, "d": 0.001}, "isotropic_a_MHz": {"HSE06": 91.9, "DD-PBE0": 97.4, "r²SCAN": 105, "PBEsol": 119, "PBEsol on the mesh": 118}, "axial_b_MHz": {"HSE06": 4.34, "DD-PBE0": 4.41, "r²SCAN": 4.46, "PBEsol": 4.36, "PBEsol on the mesh": 4.32}, "principal_values_in_HSE06_MHz": [101, 87.7, 87.5], "axis_of_b_in_HSE06": "0.91 -0.40 0.03", "quadrupole_coupling_eQVzz/h_MHz": {"HSE06": 8.8, "DD-PBE0": 8.7, "r²SCAN": 8.47, "PBEsol": 8.33, "PBEsol on the mesh": 8.35}, "η_in_HSE06": 0.49}, {"nucleus": "⁶⁹Ga", "count": 1, "place_Å": "-1.60 4.39 2.64", "from_the_nearest_atom_with_the_most_spin_Å": 4.92, "neighbours": "4 N at 1.93 to 1.95 Å", "spin_on_each_atom": {"HSE06": 0.01, "DD-PBE0": 0.011, "r²SCAN": 0.011, "PBEsol": 0.011, "PBEsol on the mesh": 0.011}, "spin_in_its_sphere_in_HSE06": {"s": 0.005, "p": 0.006, "d": 0.001}, "isotropic_a_MHz": {"HSE06": 88.6, "DD-PBE0": 91.7, "r²SCAN": 99.7, "PBEsol": 103, "PBEsol on the mesh": 104}, "axial_b_MHz": {"HSE06": 4.13, "DD-PBE0": 4.11, "r²SCAN": 4.25, "PBEsol": 3.86, "PBEsol on the mesh": 3.82}, "principal_values_in_HSE06_MHz": [96.9, 84.5, 84.4], "axis_of_b_in_HSE06": "0.06 0.98 0.18", "quadrupole_coupling_eQVzz/h_MHz": {"HSE06": 2.77, "DD-PBE0": 2.72, "r²SCAN": 2.74, "PBEsol": 2.46, "PBEsol on the mesh": 2.43}, "η_in_HSE06": 0.86}, {"nucleus": "¹⁴N", "count": 1, "place_Å": "0.03 2.07 -0.77", "from_the_nearest_atom_with_the_most_spin_Å": 2.7, "neighbours": "3 Ga at 1.92 to 1.95 Å and 1 Au at 2.04 Å", "spin_on_each_atom": {"HSE06": 0.118, "DD-PBE0": 0.116, "r²SCAN": 0.115, "PBEsol": 0.106, "PBEsol on the mesh": 0.107}, "spin_in_its_sphere_in_HSE06": {"s": 0.012, "p": 0.08}, "isotropic_a_MHz": {"HSE06": 32.5, "DD-PBE0": 31.7, "r²SCAN": 34.2, "PBEsol": 29.1, "PBEsol on the mesh": 29.0}, "core's_part_of_a_in_HSE06_MHz": -5.75, "axial_b_MHz": {"HSE06": 6.04, "DD-PBE0": 5.93, "r²SCAN": 5.91, "PBEsol": 5.19, "PBEsol on the mesh": 5.23}, "principal_values_in_HSE06_MHz": [44.6, 26.5, 26.4], "axis_of_b_in_HSE06": "0.46 0.71 -0.53", "quadrupole_coupling_eQVzz/h_MHz": {"HSE06": 1.53, "DD-PBE0": 1.5, "r²SCAN": 1.51, "PBEsol": 1.4, "PBEsol on the mesh": 1.4}, "η_in_HSE06": 0.43}, {"nucleus": "¹⁴N", "count": 1, "place_Å": "-1.83 -1.26 -0.61", "from_the_nearest_atom_with_the_most_spin_Å": 1.91, "neighbours": "4 Ga at 1.91 to 1.97 Å", "spin_on_each_atom": {"HSE06": 0.086, "DD-PBE0": 0.086, "r²SCAN": 0.088, "PBEsol": 0.084, "PBEsol on the mesh": 0.083}, "spin_in_its_sphere_in_HSE06": {"s": 0.011, "p": 0.056}, "isotropic_a_MHz": {"HSE06": 31.4, "DD-PBE0": 31.4, "r²SCAN": 33.0, "PBEsol": 31.0, "PBEsol on the mesh": 31.4}, "core's_part_of_a_in_HSE06_MHz": -3.81, "axial_b_MHz": {"HSE06": 4.33, "DD-PBE0": 4.33, "r²SCAN": 4.4, "PBEsol": 3.99, "PBEsol on the mesh": 3.9}, "principal_values_in_HSE06_MHz": [40.1, 27.2, 27.0], "axis_of_b_in_HSE06": "0.20 0.86 0.46", "quadrupole_coupling_eQVzz/h_MHz": {"HSE06": -1.14, "DD-PBE0": -1.15, "r²SCAN": -1.13, "PBEsol": -1.12, "PBEsol on the mesh": -1.12}, "η_in_HSE06": 0.74}, {"nucleus": "¹⁴N", "count": 1, "place_Å": "-0.09 -0.27 2.25", "from_the_nearest_atom_with_the_most_spin_Å": 1.9, "neighbours": "4 Ga at 1.90 to 1.96 Å", "spin_on_each_atom": {"HSE06": 0.071, "DD-PBE0": 0.071, "r²SCAN": 0.071, "PBEsol": 0.071, "PBEsol on the mesh": 0.071}, "spin_in_its_sphere_in_HSE06": {"s": 0.009, "p": 0.044}, "isotropic_a_MHz": {"HSE06": 26.5, "DD-PBE0": 26.8, "r²SCAN": 27.4, "PBEsol": 27.5, "PBEsol on the mesh": 27.8}, "core's_part_of_a_in_HSE06_MHz": -3.02, "axial_b_MHz": {"HSE06": 3.52, "DD-PBE0": 3.53, "r²SCAN": 3.52, "PBEsol": 3.26, "PBEsol on the mesh": 3.26}, "principal_values_in_HSE06_MHz": [33.5, 23.1, 22.9], "axis_of_b_in_HSE06": "0.41 -0.45 0.80", "quadrupole_coupling_eQVzz/h_MHz": {"HSE06": -1.19, "DD-PBE0": -1.19, "r²SCAN": -1.19, "PBEsol": -1.15, "PBEsol on the mesh": -1.16}, "η_in_HSE06": 0.68}, {"nucleus": "¹⁴N", "count": 1, "place_Å": "-3.26 1.63 -0.62", "from_the_nearest_atom_with_the_most_spin_Å": 3.08, "neighbours": "4 Ga at 1.93 to 1.98 Å", "spin_on_each_atom": {"HSE06": 0.056, "DD-PBE0": 0.056, "r²SCAN": 0.057, "PBEsol": 0.053, "PBEsol on the mesh": 0.052}, "spin_in_its_sphere_in_HSE06": {"s": 0.009, "p": 0.031}, "isotropic_a_MHz": {"HSE06": 26.3, "DD-PBE0": 26.2, "r²SCAN": 27.9, "PBEsol": 25.5, "PBEsol on the mesh": 25.5}, "core's_part_of_a_in_HSE06_MHz": -1.91, "axial_b_MHz": {"HSE06": 2.45, "DD-PBE0": 2.41, "r²SCAN": 2.55, "PBEsol": 2.15, "PBEsol on the mesh": 2.14}, "principal_values_in_HSE06_MHz": [31.2, 23.9, 23.9], "axis_of_b_in_HSE06": "0.79 -0.35 0.50", "quadrupole_coupling_eQVzz/h_MHz": {"HSE06": -0.46, "DD-PBE0": -0.45, "r²SCAN": -0.47, "PBEsol": -0.39, "PBEsol on the mesh": -0.38}, "η_in_HSE06": 0.9}], "agreement_between_methods": {"about": "Each is against HSE06. The overlap is 1 − Σ|s − s′|/Σ(|s| + |s′|) over all atoms, and is 1 where their spins are the same. The counts and the mean are over the shells above that have a principal value of 5 MHz or more in HSE06, and the mean is of the changes' sizes, in the principal value whose axis lies nearest to that of HSE06's largest.", "DD-PBE0": {"overlap_of_the_atoms'_spins": 0.99, "shells_with_the_same_sign_of_a": "8 of 8", "same_strongest_shell": true, "mean_change_in_the_largest_principal_value_percent": 4}, "r²SCAN": {"overlap_of_the_atoms'_spins": 0.98, "shells_with_the_same_sign_of_a": "8 of 8", "same_strongest_shell": true, "mean_change_in_the_largest_principal_value_percent": 9}, "PBEsol": {"overlap_of_the_atoms'_spins": 0.93, "shells_with_the_same_sign_of_a": "8 of 8", "same_strongest_shell": true, "mean_change_in_the_largest_principal_value_percent": 17}}, "host_crystal": {"space_group": "P6_3mc", "primitive_cell_Å": ["3.1839 0.0000 0.0000", "-1.5920 2.7574 0.0000", "0.0000 0.0000 5.1846"], "supercell_matrix": [[3, -1, 1], [-2, -3, 2], [1, -2, -2]], "nearest_image_Å": 12.6}, "run_times": ["a rough start in PBEsol or PBEsol+U, an HSE06 relaxation, and the couplings in HSE06 and then in the three other methods, and in PBEsol on a mesh, in VASP (157 atoms): 18,862 s on 32 vCPUs (Intel Xeon)."]}